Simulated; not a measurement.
{"formula": "Ce2RhIn8", "space_group": "P4/mmm", "property": "a calculation that gave no result", "of": {"calculation": "magnetocrystalline anisotropy", "settings": {"functional": "r2SCAN", "self-consistent": false}}, "method": {"name": "magnetocrystalline anisotropy, for the crystal as relaxed in r²SCAN", "program": "dft"}, "notes": ["The remaining notes are on the crystal's structure and ground state.", "r²SCAN leaves the 4f electron of trivalent Ce at the Fermi level, which can make an insulator a metal. A partly filled 4f shell has several states in r²SCAN, and a calculation can end in one that is up to 0.1 eV per atom above the lowest.", "r²SCAN can give a metal moments that are too large, or that the real one lacks, and can choose the wrong order."], "structure": {"cell": {"a": 4.695, "c": 12.225}, "sites": [["Ce", "2g", 0, 0, 0.3073], ["Rh", "1a", 0, 0, 0], ["In", "2e", 0, 0.5, 0.5], ["In", "2h", 0.5, 0.5, 0.3059], ["In", "4i", 0, 0.5, 0.1201]], "relaxed_in": "r²SCAN", "starting_structure": "a measured one from the Crystallography Open Database"}, "ground_state": {"method": "r²SCAN", "program": "dft", "energy_above_hull_meV_per_atom": 0, "magnetic_order": "antiferromagnetic"}, "notes_on_the_results": {"notes": ["The anisotropy is not settled, since the spins' response to spin–orbit coupling could not be solved."]}, "run_times": {"this_calculation": ["r²SCAN single point with force-theorem magnetic anisotropy, stopped by an error (22 atoms, 64 k-points, spin-polarised): 96 s on 16 vCPUs (AMD EPYC)."]}}